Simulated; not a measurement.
{"formula": "Ca2LaZn2Ga2", "space_group": "R-3m", "property": "relaxed structure and formation energy", "method": {"name": "r²SCAN", "program": "dft", "known_error": "On alloys and other crystals with few anions or none in our tests, it missed measured formation enthalpies by 0.05 eV per atom and volumes by 1.5% on average. Its competing phases and elements may have used any of our builds. Put on one zero, their energies agreed within 0.13 meV per atom in nine of ten, but about one magnetic run in fifty ended in another state."}, "notes": ["A learned potential took the relaxation's first steps, and DFT finished it. No distortion of lower symmetry was looked for, except any that an order of spins or orbitals brings, so the crystal may be unstable against one.", "The hull is built from a list of measured and predicted phases of these elements, in the same method. Most of those were relaxed by a learned potential and then loosely by DFT, which in a few left the potential's cell as it was.", "The states at the Fermi level are averaged over about 0.1 eV.", "Our list of phases has no other structure of this formula, so none was compared."], "structure": {"cell": {"a": 4.424, "c": 32.411}, "sites": [["Ca", "6c", 0, 0, 0.1196], ["La", "3a", 0, 0, 0], ["Zn", "6c", 0, 0, 0.3961], ["Ga", "6c", 0, 0, 0.2699]], "relaxed_in": "r²SCAN", "before_relaxation": {"source": "a calculated one from the Alexandria database", "space_group": "R-3m", "cell": {"a": 4.501, "c": 31.157}, "sites": [["Ca", "6c", 0, 0, 0.1214], ["La", "3a", 0, 0, 0], ["Zn", "6c", 0, 0, 0.3963], ["Ga", "6c", 0, 0, 0.2687]]}}, "values": {"formation_energy_eV_per_atom": -0.481, "energy_above_hull_meV_per_atom": 22, "cohesive_energy_eV_per_atom": 2.87, "band_gap_eV": 0.0, "states_at_fermi_level_per_eV_per_atom": 0.48, "unenhanced_sommerfeld_coefficient_mJ_per_K2_per_mol_of_atoms": 1.13, "density_g_per_cm3": 4.44, "volume_Å3_per_atom": 26.16, "magnetic_order": "none", "dimensions_of_bonding": 3, "is_polar": false, "nearest_neighbours_Å": {"Zn–Ga": 2.55, "Ca–Ga": 3.14, "La–Zn": 3.27}, "neighbours": {"Ca": "3 Ga at 3.14 Å, 3 Zn at 3.15 Å, 1 La at 3.88 Å and 3 Ca at 3.98 Å", "La": "6 Zn at 3.27 Å and 6 Ga at 3.28 Å", "Zn": "3 Ga at 2.55 Å, 3 Ca at 3.15 Å and 3 La at 3.27 Å", "Ga": "3 Zn at 2.55 Å, 3 Ca at 3.14 Å and 3 La at 3.28 Å"}, "lowest_mixture_of_other_formulas": [{"formula": "CaZn2", "space_group": "Imma", "share_of_atoms": 0.324, "formation_energy_eV_per_atom": -0.318, "structure_is_from": "the Materials Project"}, {"formula": "Ca28Ga11", "space_group": "Imm2", "share_of_atoms": 0.248, "formation_energy_eV_per_atom": -0.362, "structure_is_from": "the Materials Project"}, {"formula": "LaGa2", "space_group": "P6/mmm", "share_of_atoms": 0.219, "formation_energy_eV_per_atom": -0.819, "structure_is_from": "the Materials Project"}, {"formula": "LaZnGa", "space_group": "P6_3mc", "share_of_atoms": 0.209, "formation_energy_eV_per_atom": -0.627, "structure_is_by_analogy": true}], "energy_above_that_mixture_meV_per_atom": 22}, "notes_on_the_results": {"notes": ["The formation energy is relative to fcc Ca, double hcp La, hcp Zn and α-Ga.", "No lower state came from starting with parallel spins."]}, "run_times": {"relaxation_and_ground_state": ["The learned potential PET-MAD, first guess at the structure, which DFT may not use (7 atoms): 12 s on 4 vCPUs (AMD EPYC).", "r²SCAN single point, 5 runs (7 atoms): from 9 s (242 k-points, light settings) to 25 s (242 k-points, spin-polarised, light settings) on 4 vCPUs (AMD EPYC), summing to 80 s.", "r²SCAN relaxation, 2 runs (7 atoms): 13 s (338 k-points, 6 steps) and 13 s (578 k-points, 5 steps) on 16 vCPUs (AMD EPYC).", "r²SCAN single point with band energies (7 atoms, 338 k-points, bands at 144 k-points): 9 s on 16 vCPUs (AMD EPYC).", "Together these used 15 vCPU-minutes."]}}